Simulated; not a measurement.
{"formula": "Sc2HfPt9", "space_group": "P4/mmm", "property": "Bader charges", "method": {"name": "r²SCAN, with Bader's analysis of the density", "program": "our DFT code", "known_error": "In our tests on over 100 crystals, our DFT code's and VASP's mean charges of an element differed by 0.01 e in the median, and by about 0.3 e at most, in perchlorates, where our DFT code's match a calculation with all the electrons."}, "notes": ["Sites are numbered by element in the order of the structure's list, and are given only where an element's atoms differ by 0.05 e or more.", "A Bader charge is not an oxidation state: in a salt it's usually smaller, and in an alloy it also counts how the atoms share the space.", "Our own script averages the atoms' charges, and gives any maximum of the density on a bond between two like atoms of a non-metal or metalloid to those atoms.", "Electrons between the atoms, as in an electride, count as an atom's unless the density has a maximum there.", "The values leave out spin–orbit coupling."], "structure": {"cell": {"a": 3.988, "c": 11.955}, "sites": [["Sc", "2g", 0, 0, 0.3359], ["Hf", "1a", 0, 0, 0], ["Pt", "1c", 0.5, 0.5, 0], ["Pt", "2e", 0, 0.5, 0.5], ["Pt", "2h", 0.5, 0.5, 0.3331], ["Pt", "4i", 0, 0.5, 0.1664]], "relaxed_in": "r²SCAN", "starting_structure": "a calculated one from the Alexandria database"}, "values": {"mean_charges_e": {"Sc": 1.72, "Hf": 2.0, "Pt": -0.6}, "charges_of_unlike_sites_e": {"Pt1": -0.64, "Pt2": -0.59, "Pt3": -0.58, "Pt4": -0.61}, "mean_basin_volumes_Å3": {"Sc": 9.1, "Hf": 11.2, "Pt": 17.8}}, "ground_state": {"method": "r²SCAN", "program": "our DFT code", "energy_above_hull_meV_per_atom": 0, "magnetic_order": "none"}, "run_times": {"this_property": ["Our DFT code, r²SCAN single point with Bader charges (12 atoms, 486 k-points): 41 s on 4 vCPUs (AMD EPYC)."]}}